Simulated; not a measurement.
{"formula": "Ba2IrO5", "space_group": "Pnma", "property": "surface energy and band edges", "of": {"face": "(1 0 1)", "termination": "2 O, with Ba at 0.14 Å beneath it as cut"}, "method": {"name": "r²SCAN on a slab, with HSE06 for the band edges that are marked so", "program": "dft", "known_error": "Magnets with a gap are untested, and on ten faces of other crystals ionisation energies were on average 0.8 eV too low in r²SCAN and 0.4 eV off in HSE06, and up to 1.7 and 1.1 too low."}, "notes": ["The slab was started in the crystal's magnetic order, and no other was tried at the face.", "The band edges are the crystal's own, and leave out the face's states in the gap.", "The moments are sizes, for each element's outermost atoms, however deep those lie. Each is within a sphere whose radius is about 0.4 of its atom's shortest bond, so a change in that bond at the face changes the value by that alone.", "The cut breaks 23.1 Ba–O (2.70 to 3.35 Å) bonds per nm², for the two new faces together.", "The slab's atoms weren't shaken in DFT, so any distortion that orders the orbitals at the face may have been missed. In our tests with a U on six faces whose ions have a choice of orbitals, shaking lowered two surface energies, by 12 and 23%.", "The slab is bare and stoichiometric. A learned potential (PET-OMat) chose its cut and starting positions, from which r²SCAN relaxed it, with its middle held. A reconstruction may have been missed.", "The remaining notes are on the crystal's structure and ground state.", "With spin–orbit coupling a gap in r²SCAN is usually too narrow, so it needn't be nearer the real one than the gap without.", "The magnetic orders were compared without spin–orbit coupling, which is strong on Ir, and can change which is lowest.", "r²SCAN can choose the wrong magnetic order, or give one to a crystal that really has none."], "caution": "The crystal's structure or ground state is in some doubt; see the notes after the results.", "structure": {"cell": {"a": 7.348, "b": 5.684, "c": 11.553}, "sites": [["Ba", "4c", 0.0165, 0.25, 0.2128], ["Ba", "4c", 0.3358, 0.25, 0.9202], ["Ir", "4c", 0.3307, 0.25, 0.5637], ["O", "4a", 0, 0, 0], ["O", "4c", 0.2077, 0.25, 0.4127], ["O", "4c", 0.4752, 0.25, 0.6985], ["O", "8d", 0.1803, 0.0092, 0.6182]], "relaxed_in": "r²SCAN", "starting_structure": "a calculated one from the Alexandria database", "slab": {"atoms": 96, "thickness_A": 18.6, "surface_cell": {"a": 5.68, "b": 13.69, "gamma": 90.0}}}, "values": {"surface_energy_J_per_m2": 0.59, "ionisation_energy_eV": 4.37, "electron_affinity_eV": 3.54, "ionisation_energy_hse06_eV": 5.38, "electron_affinity_hse06_eV": 3.37, "gap_at_face_eV": 0.23, "filled_surface_states_above_valence_top_eV": 0.44, "empty_surface_states_below_conduction_bottom_eV": 0.17, "tensile_surface_stress_averaged_over_directions_N_per_m": 0.2, "outer_atoms_move_out_from_slab_middle_A": {"O": -0.06}, "moment_within_spheres_of_topmost_atoms_μB": {"Ir": 0.94}, "their_moment_within_spheres_in_the_crystal_μB": {"Ir": 1.02}}, "ground_state": {"method": "r²SCAN", "program": "dft", "energy_above_hull_meV_per_atom": 0, "magnetic_order": "antiferromagnetic"}, "notes_on_the_results": {"notes": ["The values leave out spin–orbit coupling, which takes the crystal's gap from 0.84 to 0.63 eV, and can move both band edges.", "The remaining notes are on the crystal's structure and ground state.", "The ground state's band edges weren't searched for again with spin–orbit coupling, so its gap with that may be too wide.", "Without a U, the gap in r²SCAN of a compound with moments on an open d shell can be several times too narrow."]}, "run_times": {"this_property": ["The learned potential PET-OMat, first guess at the structure, which DFT may not use (32 atoms): 8 s on 4 vCPUs (AMD EPYC).", "The learned potential PET-OMat, screening and relaxations of candidate slabs, 4 runs: from 2.6 min (at most 96 atoms, 1 face) to 7.8 min (at most 96 atoms, 11 faces) on 16 vCPUs, summing to 18 min.", "r²SCAN relaxation in a fixed cell (32 atoms, 12 k-points, spin-polarised, cell with vacuum, 5 steps): 3.1 min on 4 vCPUs (AMD EPYC).", "r²SCAN relaxation in a fixed cell, 7 runs (spin-polarised, cell with vacuum): from 1.9 min (64 atoms, 12 k-points, 5 steps) to 4.8 min (96 atoms, 8 k-points, 6 steps) on 16 vCPUs (AMD EPYC), summing to 24 min.", "r²SCAN single point, 4 runs (32 atoms, spin-polarised): from 68 s (9 k-points, cell with vacuum) to 2.4 min (90 k-points) on 4 vCPUs, summing to 6.5 min.", "r²SCAN single point, 11 runs (spin-polarised): from 23 s (32 atoms, 75 k-points) to 5.5 min (96 atoms, 15 k-points, cell with vacuum) on 16 vCPUs, summing to 25 min.", "r²SCAN single point with band energies, 5 runs (spin-polarised): from 41 s (32 atoms, 60 k-points, bands at 1 k-point) to 9.7 min (96 atoms, 15 k-points, bands at 22 k-points, cell with vacuum) on 16 vCPUs (AMD EPYC), summing to 28 min.", "r²SCAN single point with band energies (32 atoms, 18 k-points, bands at 1 k-point, spin-polarised): 38 s on 4 vCPUs (AMD EPYC).", "HSE06 single point with band energies (32 atoms, 18 k-points, bands at 5 k-points, spin-polarised): 2.1 min on 16 vCPUs (AMD EPYC).", "HSE06 single point (32 atoms, 9 k-points, spin-polarised, cell with vacuum): 28 min on 16 vCPUs (AMD EPYC).", "HSE06 single point, 3 runs (64 atoms, 6 k-points, spin-polarised, cell with vacuum): 57 to 87 min each on 32 vCPUs (AMD EPYC), summing to 3.7 h.", "Together these used 152 vCPU-hours.", "These runs were for 4 cuts of its faces together."]}}